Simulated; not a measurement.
{"formula": "K3MnSc3Te8", "space_group": "R-3m", "property": "magnetic ground state among collinear orders", "method": {"name": "r²SCAN+rVV10", "program": "dft", "known_error": "On metals of V to Ni other than oxides and halides in our tests, it told rightly whether a magnet has a net moment or is an antiferromagnet in 82 of 96, made strong magnets' net moments 14% too large on average, and gave moments to 13 of 22 that have no magnetic order. Its competing phases and elements may have used any of our builds. Put on one zero, their energies agreed within 0.13 meV per atom in nine of ten, but about one magnetic run in fifty ended in another state."}, "notes": ["The moments are spins alone, and a site's is that within a sphere whose radius is about 0.4 of its atom's shortest bond.", "A label such as Te2 counts that element's sites, in the structure's order.", "The values with spin–orbit coupling rest on a further run, with no atom moved and the spins started along c. All the others leave it out.", "The polarisation is averaged over about 0.1 eV.", "Moments that are too large can reverse the polarisation's sign, as they do in iron.", "In our tests, without rVV10, r²SCAN made most magnetic metals' net moments too large, a few by over half. A weak moment can be several times too large, and even a large one may not be real."], "caution": "Some of these results are doubtful; see the notes after them.", "structure": {"cell": {"a": 8.29, "c": 24.917}, "sites": [["K", "9d", 0.5, 0, 0.5], ["Mn", "3a", 0, 0, 0], ["Sc", "9e", 0.5, 0, 0], ["Te", "6c", 0, 0, 0.2661], ["Te", "18h", 0.1623, 0.8377, 0.0648]], "relaxed_in": "r²SCAN+rVV10", "starting_structure": "a calculated one from the Alexandria database"}, "values": {"magnetic_order": "ferromagnetic", "kind_of_order_is_decided_in_this_method": true, "net_moment_μB_per_formula_unit": 3.26, "magnetisation_T": 0.077, "site_moments_μB": {"Mn": 3.94, "Te2": -0.09}, "spin_polarisation_at_fermi_level_percent": 51, "with_spin_orbit": {"sizes_of_spin_moments_μB": {"Mn": 3.96}, "net_spin_moment_μB_per_formula_unit": 3.43}, "without_it_on_the_same_k_points": {"sizes_of_spin_moments_μB": {"Mn": 3.94}, "net_spin_moment_μB_per_formula_unit": 3.18}, "list_of_orders": [{"order": "parallel spins", "energy_meV_per_magnetic_atom": 0}, {"order": "spins opposed in none of the Mn–Mn pairs at 8.29 Å and all at 9.59 Å", "energy_meV_per_magnetic_atom": 3.6}, {"order": "spins opposed in 1/3 of the Mn–Mn pairs at 8.29 Å and 1/6 at 9.59 Å", "energy_meV_per_magnetic_atom": 24}, {"order": "spins opposed in 2/3 of the Mn–Mn pairs at 8.29 Å and 1/3 at 9.59 Å", "energy_meV_per_magnetic_atom": 46}]}, "ground_state": {"method": "r²SCAN+rVV10", "program": "dft", "energy_above_hull_meV_per_atom": 52}, "notes_on_the_results": {"notes": ["By their coarse meshes of k-points, the list's energies can be several meV off.", "This is the lowest state found from seven collinear starts. The list's distances and energies, per Mn, are from rougher runs with fewer k-points, on the structure relaxed from parallel spins. With the full k-points, and relaxed only where that promised a gain, the best other state lies 4.9 meV per Mn higher. The list leaves out further states, from +51 up.", "The ground state's Fermi level lies about 0.8 eV below a gap of about 0.4 eV, with 2 holes between them for every 15 atoms. It isn't a half-metal: the minority spin has a gap of 0.92 eV, but the Fermi level lies 0.22 eV below it."]}}